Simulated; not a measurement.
{"formula": "YNpCl6", "space_group": "C2", "property": "Bader charges", "method": {"name": "r²SCAN+rVV10, with Bader's analysis of the density", "program": "our DFT code", "known_error": "In our tests on over 100 crystals, our DFT code's and VASP's mean charges of an element differed by 0.01 e in the median, and by about 0.3 e at most, in perchlorates, where our DFT code's match a calculation with all the electrons."}, "notes": ["A Bader charge is not an oxidation state: in a salt it's usually smaller, and in an alloy it also counts how the atoms share the space.", "Our own script averages the atoms' charges, and gives any maximum of the density on a bond between two like atoms of a non-metal or metalloid to those atoms.", "The values leave out spin–orbit coupling.", "The remaining notes are on the crystal's structure and ground state.", "A partly filled 5f shell has several states in r²SCAN, and a calculation can end in one that is up to 0.1 eV per atom above the lowest, with another gap and another ranking of the magnetic orders.", "The ground state's moments on neptunium are the spins alone, without the orbital moments that spin–orbit coupling brings. The real moments on neptunium, and their order, may be quite different, or they may vanish.", "r²SCAN puts the filled 5f levels of neptunium too high and the empty ones too low, so the real gap may be much wider than r²SCAN's, as it was by 1.5 to 2 eV in our tests of three dioxides.", "With spin–orbit coupling a gap in r²SCAN+rVV10 is usually too narrow, so it needn't be nearer the real one than the gap without.", "r²SCAN+rVV10 can choose the wrong magnetic order, or give one to a crystal that really has none."], "caution": "The crystal's structure or ground state is in some doubt; see the notes after the results.", "values": {"mean_charges_e": {"Y": 2.17, "Np": 2.1, "Cl": -0.71}, "mean_basin_volumes_Å3": {"Y": 13.9, "Np": 21.1, "Cl": 34.3}}, "structure": {"cell": {"a": 6.962, "b": 12.316, "c": 6.273, "beta": 111.9}, "sites": [["Y", "2a", 0, 0, 0], ["Np", "2a", 0, 0.3282, 0], ["Cl", "4c", 0.2222, 0.1583, 0.2589], ["Cl", "4c", 0.2381, 0.9901, 0.7572], ["Cl", "4c", 0.2488, 0.3477, 0.7476]], "relaxed_in": "r²SCAN+rVV10", "starting_structure": "a calculated one from the Open Quantum Materials Database"}, "ground_state": {"method": "r²SCAN+rVV10", "program": "our DFT code", "energy_above_hull_meV_per_atom": 88, "magnetic_order": "ferromagnetic", "kind_of_order_is_decided_in_this_method": false}, "notes_on_the_results": {"notes": ["The basins leave out 3% of the cell, where the density is under 0.001 electrons per bohr³.", "The remaining notes are on the crystal's structure and ground state.", "The magnetic order is undecided, since the lowest states are too close to rank with confidence."]}, "run_times": {"this_property": ["Our DFT code, r²SCAN+rVV10 single point with Bader charges (8 atoms, 180 k-points, spin-polarised): 6.1 min on 16 vCPUs (Intel Xeon)."]}}